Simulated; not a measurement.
{"subject": "Diffusion of one Cu adatom on two layers of pseudomorphic W on Ru(0001)", "series": ["Adatoms on two layers of pseudomorphic W on Ru(0001), in which the adatom changes", "Cu adatoms on Ru(0001), with a pseudomorphic cap beneath them, in which the cap changes"], "substrate": "The cell has Ru₄₈W₃₂ and one adatom, in 10.79 × 10.79 Å at 60°, and is 24.0 Å high. It was cut from the hcp crystal (a = 2.697 Å in r²SCAN+rVV10, and r²SCAN+rVV10's c/a of 1.577), with close-packed rows along x, and its lowest 32 atoms are held. The added element's arrangement is a chosen model, begun on the sites that continue the metal's own stacking, and wasn't compared with others, such as mixed, clustered or misfitted ones. The clean slab was relaxed in each semilocal method, also from one random shake, after which it distorted by up to 0.44 Å in r²SCAN+rVV10 (which lowers the cell by 0.43 eV). Each method keeps its own lowest structure, and the others' began from r²SCAN+rVV10's. The lowest site's slab was also relaxed without its adatom. That found nothing lower in r²SCAN+rVV10, PBEsol and RPBE, though in PBEsol and RPBE the whole top layer has moved with the adatom on it, which may depend on the cell's size. No other reconstruction was tried, whatever the real face does.", "method": {"r²SCAN+rVV10": "Plane-wave PAW in the DFT code, with a cutoff of 450 eV (the middle of a smooth one), 3 × 3 k-points centred on Γ, Gaussian smearing of 0.15 eV extrapolated to zero, and a dipole correction. Sites and saddles were run without spin, unless a test of each found a lower magnetic state. Each site and saddle is converged to 0.03 eV/Å on DFT's own forces, and each saddle's DFT curvature along its path is negative or nearly zero, unless a doubt says otherwise. Forces had an SCF tolerance of 1e-6 eV an atom, which is looser than the default. Each energy had the default, and the program's search for lower electronic states.", "PBEsol": "Converged in the same way at its own lattice constant (-0.2%), with a cutoff of 420 eV. r²SCAN+rVV10's points didn't give its barriers, so it had a search of its own, from those paths.", "RPBE": "Converged in the same way at its own lattice constant (+1.4%), with a cutoff of 420 eV. r²SCAN+rVV10's points didn't give its barriers, so it had a search of its own, from those paths.", "search": "The learned potential PET-MAD-S v1.6.0 and then PET-OMat-S v1.0.0, corrected to this case's 454 r²SCAN+rVV10 points, proposed the structures. From 10 unlike places it found 39 sites and traced 139 paths between sites, and 2 exchanges with one surface atom, of which DFT followed the lowest if it came within about 0.6 eV of the hops. Every energy here is DFT's, but which sites a saddle joins, and the stability of each point in other directions, rest on that corrected potential. An exchange that DFT didn't follow can still end far below the adatom's lowest site.", "left_out": "The energies have no zero-point or thermal part, and no spin–orbit coupling. The cell is neutral, and the surface has no defects but those named."}, "known_errors": ["No measurement on a strained, capped, alloyed or partly covered metal was compared. Against 87 measured barriers on flat faces, mostly of metals, r²SCAN+rVV10's median error is 26% (0.08 eV), more often too high than too low, which misses our mark of 20%. Between cases that share an adatom or a substrate and differ by over 0.1 eV, it has the right order in 169 of 186 pairs, with a mean error of 47% of the mean difference. The measurements have errors too, and those of different laboratories sometimes differ severalfold. On the 67 that all three have, the median errors are 25% in r²SCAN+rVV10, 26% in PBEsol and 19% in RPBE.", "Against 26 measured adsorption energies of metal atoms, nearly all on metals, r²SCAN+rVV10's median error is 26% (0.53 eV; always guessing the measured median gives 15%), and it binds too strongly in 21. That misses our mark of 10%.", "A harder search from other starts, begun on another potential, was made for 24 random cases of this sort. It changed none of 31 barriers by over 0.03 eV, and 2 more had a value in only one of the searches. Rearranged structures are only met by chance, and it met one over 0.1 eV below the usual search's lowest in 1 of those cases. In one its lowest site was 1.6 eV (20%) higher.", "In 15 random cases on flat metals, two more layers with a finer k-mesh and more vacuum changed barriers by a mean of 0.01 eV (2% of their mean size) and at most 0.03 eV, and adsorption energies by a mean of 0.04 eV (1% or less of their mean size) and at most 0.14 eV. In 1 case the larger cell gave no barrier. In one more the two cells' lowest sites were unlike structures, 2.8 eV apart.", "In 11 random cases on flat metals, a wider cell changed barriers by a mean of 0.01 eV (3% of their mean size) and at most 0.07 eV, and adsorption energies by a mean of 0.04 eV (1% of their mean size) and at most 0.11 eV. In one more the two cells' lowest sites were unlike structures, 1.1 eV apart."], "meanings": "An adsorption energy is from the clean slab and the free atom, and is negative where the atom binds. A barrier for hopping is the highest saddle on the lowest route that was found from the adatom's lowest site to a copy of it, less that site's energy. A structure counts as rearranged, and not as a site, if an atom of the slab has left its place, or if the adatom lies over 2 Å below where it would touch the slab from above (by covalent radii).", "doubts": ["Some of these results are doubtful; see the notes after them."], "energies_eV": {"adsorption energy": {"r²SCAN+rVV10": -3.995, "PBEsol": -3.911, "RPBE": -3.158}}, "not_found": ["r²SCAN+rVV10 has no barrier for hopping in the easiest direction, as it didn't converge on the starting site.", "PBEsol has no barrier for hopping in the easiest direction, as its search ended with no route whose site and highest saddle it had both matched to converged ones.", "RPBE has no barrier for hopping in the easiest direction, as it didn't converge on the starting site."], "agreement_between_methods": ["The adsorption energy spans 0.837 eV among these 3 methods, or 23% of their mean size.", "They agree on the sign of each energy that more than one of them gives."], "sites_and_saddles_in_r²SCAN+rVV10": {"lowest site": {"place": "0.3 Å from a bridge", "nearest_neighbours_A": "1 W at 2.52, 1 W at 2.54, 1 W at 2.62", "height_over_the_clean_slab's_outermost_atom_A": 1.99, "most_displaced_atom_of_the_slab": "W, by 0.65 Å", "adatom's_Bader_charge_e": -0.12, "adatom's_Hirshfeld_moment_muB": 0.0, "change_in_the_work_function_eV": -0.56, "atoms_around_the_adatom_A": "Cu 0.00 0.00 0.00; W 1.35 0.62 -2.03; W -1.57 0.33 -1.97; W -0.06 -1.75 -1.95; W -0.20 2.65 -1.96; W 2.49 -1.99 -1.97; W -2.90 -2.01 -1.98"}, "other site 1": {"energy_over_the_lowest_site_eV": 0.0, "nearest_neighbours_A": "1 W at 2.52, 1 W at 2.54, 1 W at 2.62", "height_over_the_clean_slab's_outermost_atom_A": 1.99, "most_displaced_atom_of_the_slab": "W, by 0.80 Å", "adatom's_Bader_charge_e": -0.12, "adatom's_Hirshfeld_moment_muB": 0.0, "change_in_the_work_function_eV": -0.56, "atoms_around_the_adatom_A": "Cu 0.00 0.00 0.00; W -1.36 0.62 -2.03; W 1.57 0.33 -1.98; W 0.05 -1.75 -1.95; W 0.20 2.65 -1.97; W -2.49 -1.99 -1.97; W 2.90 -2.02 -1.99"}, "other site 2": {"energy_over_the_lowest_site_eV": -0.001, "nearest_neighbours_A": "1 W at 2.52, 1 W at 2.54, 1 W at 2.62", "height_over_the_clean_slab's_outermost_atom_A": 1.99, "most_displaced_atom_of_the_slab": "W, by 0.86 Å", "adatom's_Bader_charge_e": -0.12, "adatom's_Hirshfeld_moment_muB": 0.0, "change_in_the_work_function_eV": -0.56, "atoms_around_the_adatom_A": "Cu 0.00 0.00 0.00; W -0.16 -1.48 -2.02; W 1.06 1.20 -1.98; W -1.50 0.92 -1.94; W 2.38 -1.15 -1.97; W -2.98 -1.16 -1.97; W -0.31 3.52 -1.99"}, "other site 3": {"energy_over_the_lowest_site_eV": 0.0, "nearest_neighbours_A": "1 W at 2.52, 1 W at 2.54, 1 W at 2.62", "height_over_the_clean_slab's_outermost_atom_A": 1.99, "most_displaced_atom_of_the_slab": "W, by 0.89 Å", "adatom's_Bader_charge_e": -0.12, "adatom's_Hirshfeld_moment_muB": 0.0, "change_in_the_work_function_eV": -0.56, "atoms_around_the_adatom_A": "Cu 0.00 0.00 0.00; W 1.21 0.89 -2.02; W -0.50 -1.51 -1.98; W -1.55 0.85 -1.94; W 2.19 -1.48 -1.97; W -0.49 3.17 -1.97; W -3.20 -1.48 -1.99"}}, "in_the_other_searches": {"PBEsol": {"lowest site": {"nearest_neighbours_A": "1 W at 2.51, 1 W at 2.54, 1 W at 2.60", "size_of_the_adatom's_moment_muB": 0.0}}, "RPBE": {"lowest site": {"nearest_neighbours_A": "1 W at 2.58, 1 W at 2.61, 1 W at 2.66", "size_of_the_adatom's_moment_muB": 0.0}}}, "clean_surface": {"work_function_eV": {"r²SCAN+rVV10": 5.56, "PBEsol": 5.44, "RPBE": 5.19}, "top_layer's_d_band_centre_from_the_Fermi_level_eV": {"r²SCAN+rVV10": {"W": 0.14}}}, "free_atom": {"moment_muB": {"r²SCAN+rVV10": 1.0, "PBEsol": 1.0, "RPBE": 1.0}}, "notes_on_the_results": {"doubts": ["The search in r²SCAN+rVV10 ended with a site or path that DFT hadn't converged and that might change a barrier.", "At the lowest site an atom far from the adatom has moved by 0.6 Å, so its energy probably depends on the cell's size.", "At the other site 1 an atom far from the adatom has moved by 0.7 Å, so its energy probably depends on the cell's size.", "At the other site 2 an atom far from the adatom has moved by 0.8 Å, so its energy probably depends on the cell's size.", "At the other site 3 an atom far from the adatom has moved by 0.8 Å, so its energy probably depends on the cell's size."]}, "run_times": ["r²SCAN+rVV10 relaxation of a bulk metal in the DFT code (2 atoms): 12 s on 8 vCPUs (AMD EPYC).", "r²SCAN+rVV10 relaxation of a clean slab (80 atoms): 661 s on 16 vCPUs (AMD EPYC).", "search for sites and paths on the learned potential PET-MAD-S v1.6.0 (81 atoms): 2,775 s on 8 vCPUs (Intel Xeon).", "r²SCAN+rVV10 single points that steer the search in the DFT code, 42 runs (81 atoms): 108 to 1,458 s each on 16 vCPUs (AMD EPYC, AMD EPYC 9755, AMD EPYC 9R45, Intel Xeon, Intel Xeon 6975P-C, Intel Xeon Platinum 8488C).", "search for sites and paths on the learned potential PET-OMat-S v1.0.0, corrected to the DFT points so far, 41 runs (81 atoms): 312 to 10,591 s each on 16 vCPUs (AMD EPYC, Intel Xeon).", "r²SCAN+rVV10 points that settle a minimum, and its search for lower states, in the DFT code, 15 runs (81 atoms): 1,235 to 2,657 s each on 16 vCPUs (AMD EPYC, AMD EPYC 9755, Intel Xeon, Intel Xeon 6975P-C).", "r²SCAN+rVV10 points that settle a saddle, and its search for lower states, in the DFT code, 28 runs (81 atoms): 224 to 2,310 s each on 16 vCPUs (AMD EPYC, AMD EPYC 9755, Intel Xeon, Intel Xeon 6975P-C).", "r²SCAN+rVV10 single points that steer the search in the DFT code (81 atoms): 10 s on one H100.", "r²SCAN+rVV10 points that settle a minimum, and its search for lower states, in the DFT code, 2 runs (81 atoms): 65 to 72 s each on one H100.", "r²SCAN+rVV10 points that settle a saddle, and its search for lower states, in the DFT code, 2 runs (81 atoms): 73 to 86 s each on one H100.", "r²SCAN+rVV10 single point of a clean slab, with the search for lower states, in the DFT code (80 atoms): 1,057 s on 16 vCPUs (AMD EPYC).", "r²SCAN+rVV10 states of a free atom in the DFT code (1 atoms): 31 s on 8 vCPUs (AMD EPYC).", "PBEsol relaxation of a bulk metal in the DFT code (2 atoms): 8 s on 8 vCPUs (AMD EPYC).", "PBEsol relaxation of a clean slab, 2 runs (80 atoms): 48 to 378 s each on 16 vCPUs (AMD EPYC).", "PBEsol single point of a clean slab, with the search for lower states, in the DFT code (80 atoms): 827 s on 16 vCPUs (Intel Xeon).", "PBEsol states of a free atom in the DFT code (1 atoms): 11 s on 8 vCPUs (AMD EPYC).", "PBEsol points that settle a minimum, and its search for lower states, in the DFT code, 11 runs (81 atoms): 47 to 81 s each on one H100.", "PBEsol single points that steer the search in the DFT code, 25 runs (81 atoms): 12 to 33 s each on one H100.", "search for sites and paths on the learned potential PET-OMat-S v1.0.0, corrected to the DFT points so far (81 atoms): 6,322 s on 8 vCPUs (AMD EPYC).", "PBEsol points that settle a saddle, and its search for lower states, in the DFT code, 19 runs (81 atoms): 27 to 106 s each on one H100.", "RPBE relaxation of a bulk metal in the DFT code (2 atoms): 8 s on 8 vCPUs (AMD EPYC).", "RPBE relaxation of a clean slab, 2 runs (80 atoms): 49 to 370 s each on 16 vCPUs (AMD EPYC).", "RPBE single point of a clean slab, with the search for lower states, in the DFT code (80 atoms): 451 s on 16 vCPUs (Intel Xeon 6975P-C).", "RPBE states of a free atom in the DFT code (1 atoms): 11 s on 8 vCPUs (AMD EPYC).", "RPBE points that settle a minimum, and its search for lower states, in the DFT code, 13 runs (81 atoms): 42 to 71 s each on one H100.", "RPBE single points that steer the search in the DFT code, 28 runs (81 atoms): 11 to 33 s each on one H100.", "RPBE points that settle a saddle, and its search for lower states, in the DFT code, 23 runs (81 atoms): 37 to 109 s each on one H100.", "r²SCAN+rVV10 relaxation of a clean slab (80 atoms): 16 s on one H100.", "r²SCAN+rVV10 single point of a clean slab, with the search for lower states, in the DFT code (80 atoms): 36 s on one H100.", "PBEsol relaxation of a clean slab (80 atoms): 13 s on one H100.", "PBEsol single point of a clean slab, with the search for lower states, in the DFT code (80 atoms): 20 s on one H100.", "RPBE relaxation of a clean slab (80 atoms): 14 s on one H100.", "RPBE single point of a clean slab, with the search for lower states, in the DFT code (80 atoms): 21 s on one H100."]}